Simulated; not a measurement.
{"fragment": "CH2CHCCH", "formula": "C4H4", "face": "NiAl(100)", "about": "Part of a network of reactions for the thermal atomic layer deposition of NiAl on itself. The slab was cut from the crystal at rev-vdW-DF2's lattice (a = 2.881 Å), and is 8.6 Å thick, with its lowest 57% of atoms held and Al outermost. In rev-vdW-DF2 its surface energy is 26% above that of the lowest face that was tried, (110), at chemical potentials midway between those of the film's equilibria with its two neighbouring solids. In rev-vdW-DF2's tests of this slab with Cl, CO and an adatom, a finer k-mesh than the energies' moved an energy of adsorption by up to 0.02 eV (1.4%), a wider cell (where the site was the same) by 0.007 eV (0.4%), and more held layers by 0.03 eV (1.9%), where the percentages are of those energies' mean size.", "method": "Plane-wave PAW DFT. rev-vdW-DF2 made the structures and vibrations, from starts that learned potentials proposed, and r²SCAN+rVV10, optB88-vdW and RPBE are single points on those structures. optB88-vdW is close kin to rev-vdW-DF2, so their agreement shows little, and RPBE has no dispersion, so it binds large fragments too weakly. A star marks what is adsorbed. Each fragment is alone in its cell on a clean face, where a film that grows is crowded and rough. Energies are electronic, with no zero-point energy unless they say so. The slab is Al48Ni36, with its lowest 48 atoms held, in a cell of 1.00 nm² by 25 Å, with a dipole correction. Its k-mesh is 2×2 shifted for structures and 3×3 shifted for energies, which are extrapolated from a Gaussian smearing of 0.2 eV. Each energy had a search for lower electronic states. rev-vdW-DF2's also tested for a magnet, and the other methods have spin only where it found one. Free molecules and solids were relaxed in rev-vdW-DF2 too, in cells and meshes of their own, and each method has one cutoff for them and the slab. Atoms count as bonded within 1.22 times the sum of their covalent radii plus 0.1 Å, and hollows of different stacking aren't told apart. Wavenumbers are with the slab held still, so by the reduced mass the stretch of a bond to one of its atoms is too low, by up to about half where that atom is much the lighter.", "search": "The learned potential PET-MAD relaxed 112 starts, which were made by docking it at random sites. It then tried 64 changes to the lowest. Another learned potential relaxed 144 more starts. DFT relaxed 2 of the proposed structures.", "known_errors": ["Against 9 binding energies of H, O and small molecules on Ru, Rh and Ir, derived from measurements, the mean absolute error was 0.33 eV (29% of the mean size) in rev-vdW-DF2, 0.49 (43%) in r²SCAN+rVV10, 0.33 (29%) in optB88-vdW and 0.29 (25%) in RPBE. In rev-vdW-DF2, all of them were too strong. RPBE's error is mostly that of NH₃ and two alkanes, which it binds too weakly or not at all. In rev-vdW-DF2, 7 differences between them of over 0.2 eV (0.61 on average) were 25% off, and 100% had the right sign. So rev-vdW-DF2 missed our pass mark (0.2 eV and 25%, with differences under 50% off and 85% right in sign). Trends between faces are barely tested. No measured case had a halogen, a precursor or a large ligand, or was on Mo or a compound.", "A random 75 early fragments were searched again, about three times as hard and from another seed. In rev-vdW-DF2 that found a state over 0.1 eV lower (3% of a mean formation energy) in 6 of them, by at most 0.8 eV. The larger ones among them had had about 50 to 65 starts on PET-MAD, where later ones have 112."], "first_starts_that_became_something_else_on_PET-MAD": {"cyclo[CCHCH2CH]*": 3, "CH2CCCH* + H*": 2}, "adsorption_energy_eV": {"reaction": "CH2CHCCH(g) → CH2CHCCH*", "rev-vdW-DF2": -3.82, "r²SCAN+rVV10": -4.08, "optB88-vdW": -3.85, "RPBE": -2.83, "range": "1.25 eV, 34% of their mean size (0.26 eV without RPBE)", "signs": "agree"}, "formation_energy_eV": {"reaction": "4 CH4(g) → CH2CHCCH* + 6 H2(g)", "rev-vdW-DF2": 3.08, "r²SCAN+rVV10": 3.55, "optB88-vdW": 2.95, "RPBE": 4.29, "range": "1.34 eV, 39% of their mean size (0.60 eV without RPBE)", "signs": "agree"}, "desorption": {"about": "Whole, by detailed balance with an ideal gas, assuming that every collision sticks with no barrier, on 15 sites a nm². It may react sooner. The adsorbate's atoms vibrate harmonically on a rigid slab, with imaginary modes and those under 50 cm⁻¹ raised to that, which understates the entropy of what is loosely bound.", "°C": [200, 300, 400], "rev-vdW-DF2_zero_point_change_on_adsorbing_eV": 0.02, "free_energy_of_adsorption_at_10_Pa_eV": {"rev-vdW-DF2": [-2.37, -2.06, -1.76], "r²SCAN+rVV10": [-2.62, -2.32, -2.01], "optB88-vdW": [-2.39, -2.09, -1.78], "RPBE": [-1.38, -1.07, -0.77]}, "log10_rate_constant_per_s": {"rev-vdW-DF2": [-21.2, -14.1, -9.2], "r²SCAN+rVV10": [-23.9, -16.4, -11.1], "optB88-vdW": [-21.4, -14.3, -9.4], "RPBE": [-10.6, -5.4, -1.8], "range": [13.3, 11.0, 9.3], "range_without_RPBE": [2.7, 2.3, 1.9]}}, "in_rev-vdW-DF2": {"bonded": "C to 2 Al (×2); C to 1 Al (×2)", "bonds_to_the_slab_Å": {"C1–Al(s)": [2.06, 2.08], "C3–Al(s)": [2.04, 2.19], "C4–Al(s)": [2.23], "C6–Al(s)": [2.12]}, "own_bonds_Å": {"C1–H2": 1.1, "C1–C3": 1.51, "C3–C4": 1.41, "C4–H5": 1.1, "C4–C6": 1.51, "C6–H7": 1.1, "C6–H8": 1.1}, "bader_charge_e": -2.92, "bader_charges_e": {"C1": -1.22, "H2": 0.01, "C3": -0.85, "C4": -0.29, "H5": 0.02, "C6": -0.59, "H7": -0.01, "H8": 0.01}, "work_function_eV": {"clean": 4.22, "with_it": 4.09}, "largest_move_of_a_slab_atom_Å": 0.27, "wavenumbers_cm-1": "147 205 302 331 400 411 445 519 567 605 680 808 907 950 1010 1071 1116 1228 1359 1386 2899 2938 2941 2983", "poses_and_their_eV_above_it_on_the_structures_mesh": [["C to 2 Al (×2); C to 1 Al (×2)", 0.0], ["C to 2 Al (×2); C to 1 Al (×2)", 0.43]], "structure_Å": "C1 0.00 0.00 1.48; H2 0.41 -0.11 2.50; C3 -1.27 0.82 1.41; C4 -1.42 2.08 2.01; H5 -0.58 2.46 2.61; C6 -2.67 2.94 2.03; H7 -3.55 2.36 2.34; H8 -2.53 3.76 2.75; Al(s) -0.10 -1.57 0.15; Al(s) 1.38 0.68 0.08; Al(s) -2.53 0.06 0.00; Al(s) -0.93 2.31 -0.15; Al(s) -3.24 3.83 0.19"}, "run_times": ["a search for a fragment's poses with the learned potential PET-MAD (92 atoms): 444 s on 16 vCPUs (Intel Xeon).", "relaxations with a learned potential, and not DFT (92 atoms): 23 s on one shared H100.", "rev-vdW-DF2 relaxation of a slab, 3 runs (84 to 92 atoms): 45 to 87 s each on 16 vCPUs (AMD EPYC, Intel Xeon).", "rev-vdW-DF2 single point on a slab, with a search for lower electronic states, 3 runs (84 to 92 atoms): 25 to 1,251 s each on 16 vCPUs (AMD EPYC, Intel Xeon).", "r²SCAN+rVV10 single point on a slab, with a search for lower electronic states, 2 runs (84 to 92 atoms): 214 to 249 s each on 16 vCPUs (Intel Xeon).", "optB88-vdW single point on a slab, with a search for lower electronic states, 2 runs (84 to 92 atoms): 37 to 50 s each on 16 vCPUs (AMD EPYC).", "RPBE single point on a slab, with a search for lower electronic states, 2 runs (84 to 92 atoms): 45 to 58 s each on 16 vCPUs (Intel Xeon).", "rev-vdW-DF2 force constants of an adsorbate by finite differences in the DFT code, 2 runs (92 atoms): 315 to 1,214 s each on 16 vCPUs (AMD EPYC, Intel Xeon)."]}